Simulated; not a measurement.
{"formula": "C10H4CuN5O2", "space_group": "P-1", "property": "relaxed structure and formation energy", "method": {"name": "r²SCAN+rVV10", "program": "dft", "known_error": "On molecular and organic crystals with hydrogen in our tests, none with a Hubbard U, it put 14 formation energies 0.1 eV per atom below their measured enthalpies, and made volumes 5% too small, on average. Its competing phases and elements may have used one too. Put on one zero, their energies agreed within 0.13 meV per atom in nine of ten, but about one magnetic run in fifty ended in another state."}, "notes": ["The hull is built from a list of measured and predicted phases of these elements, in the same method. Most of those were relaxed by a learned potential and then loosely by DFT, which in a few left the potential's cell as it was.", "In our tests the cohesive energies of 22 transition metals missed by 0.4 eV per atom on average, and a compound carries its elements' errors in proportion.", "An organic compound can lie far above the hull and still keep, since its bonds change only over high barriers.", "The groups are judged by their atoms' distances, and leave out bonds to metals.", "A label such as C1 counts that element's sites, in the structure's order.", "The formation energy is relative to fcc Cu, graphite, O₂ molecules, N₂ molecules and H₂ molecules.", "Our list of phases has no other structure of this formula, so none was compared.", "r²SCAN+rVV10 puts Cu's and Ag's filled d levels too high, so such a compound's gap is typically 0.6 to 1.1 eV too narrow, and can close."], "structure": {"cell": {"a": 7.241, "b": 8.039, "c": 8.977, "alpha": 86.83, "beta": 74.94, "gamma": 90.03}, "sites": [["Cu", "2i", 0.1663, 0.1861, 0.1487], ["C", "2i", 0.1428, 0.3293, 0.5976], ["C", "2i", 0.2115, 0.8145, 0.596], ["C", "2i", 0.2369, 0.1625, 0.8066], ["C", "2i", 0.2689, 0.5571, 0.051], ["C", "2i", 0.2814, 0.2294, 0.6554], ["C", "2i", 0.2911, 0.7319, 0.0071], ["C", "2i", 0.3397, 0.9474, 0.3489], ["C", "2i", 0.3687, 0.8344, 0.4652], ["C", "2i", 0.4278, 0.3593, 0.4157], ["C", "2i", 0.4553, 0.2404, 0.5438], ["O", "2i", 0.0271, 0.6527, 0.3409], ["O", "2i", 0.4493, 0.5893, 0.6968], ["N", "2i", 0.0757, 0.8124, 0.699], ["N", "2i", 0.194, 0.1191, 0.9371], ["N", "2i", 0.239, 0.4026, 0.4553], ["N", "2i", 0.2476, 0.418, 0.0906], ["N", "2i", 0.3085, 0.0442, 0.2578], ["H", "2i", 0.1755, 0.4871, 0.3951], ["H", "2i", 0.2119, 0.8016, 0.1034], ["H", "2i", 0.2348, 0.7591, 0.9071], ["H", "2i", 0.4423, 0.7677, -0.0233]], "relaxed_in": "r²SCAN+rVV10", "before_relaxation": {"source": "a measured one from the Crystallography Open Database", "space_group": "P-1", "cell": {"a": 7.378, "b": 8.246, "c": 9.217, "alpha": 84.82, "beta": 74.28, "gamma": 88.3}, "sites": [["Cu", "2i", 0.1643, 0.1864, 0.1453], ["C", "2i", 0.1468, 0.3302, 0.5981], ["C", "2i", 0.2145, 0.817, 0.5995], ["C", "2i", 0.2437, 0.1644, 0.8047], ["C", "2i", 0.2661, 0.5546, 0.0541], ["C", "2i", 0.2864, 0.2314, 0.653], ["C", "2i", 0.2956, 0.7278, 0.0143], ["C", "2i", 0.3388, 0.9489, 0.3515], ["C", "2i", 0.3699, 0.8358, 0.4682], ["C", "2i", 0.4264, 0.3593, 0.4153], ["C", "2i", 0.4562, 0.2397, 0.5425], ["O", "2i", 0.0196, 0.6512, 0.3403], ["O", "2i", 0.4553, 0.5899, 0.696], ["N", "2i", 0.0844, 0.8144, 0.7009], ["N", "2i", 0.2023, 0.1223, 0.9313], ["N", "2i", 0.2395, 0.4019, 0.4558], ["N", "2i", 0.2417, 0.4204, 0.0878], ["N", "2i", 0.3081, 0.0424, 0.2617], ["H", "2i", 0.194, 0.472, 0.409], ["H", "2i", 0.2162, 0.7873, 0.0925], ["H", "2i", 0.2652, 0.7578, 0.9205], ["H", "2i", 0.425, 0.7531, 0.0034]]}}, "values": {"formation_energy_eV_per_atom": -0.021, "energy_above_hull_meV_per_atom": 298, "cohesive_energy_eV_per_atom": 5.49, "band_gap_eV": 1.01, "gap_is_direct": false, "least_direct_gap_eV": 1.05, "density_g_per_cm3": 1.91, "volume_Å3_per_atom": 11.45, "magnetic_order": "none", "covalent_groups_of_non_metals_per_formula_unit": {"C8HN4O2": 1, "C2H3N": 1}, "dimensions_of_bonding": 1, "is_polar": false, "nearest_neighbours_Å": {"N–H": 1.03, "C–H": 1.09, "C–N": 1.15, "C–O": 1.21, "C–C": 1.39, "Cu–N": 1.92}, "neighbours": {"Cu": "4 N (1 at 1.92, 1 at 1.93 and 2 at 1.96 Å) [CuN₄ tetrahedron, angles 96 to 123°]", "C1 and C9": "1 O at 1.21 to 1.22 Å, 1 N at 1.37 to 1.39 Å and 1 C at 1.47 to 1.51 Å", "C2, C3, C4 and C7": "1 N at 1.15 to 1.16 Å and 1 C at 1.39 to 1.44 Å (N–C–C 173 to 178°)", "C5 and C8": "3 C at 1.39 to 1.47 Å", "C6": "3 H at 1.09 Å and 1 C at 1.44 Å", "C10": "3 C (2 at 1.39 and 1 at 1.51 Å)", "O1 and O2": "1 C at 1.21 to 1.22 Å", "N1, N2, N4 and N5": "1 C at 1.15 to 1.16 Å and 1 Cu at 1.92 to 1.96 Å (C–N–Cu 145 to 173°)", "N3": "1 H at 1.03 Å and 2 C at 1.37 and 1.39 Å (C–N–C 112°)", "H1": "1 N at 1.03 Å, facing 1 O at 1.84 Å (N–H···O 164°)", "H2, H3 and H4": "1 C at 1.09 Å"}, "lowest_mixture_of_other_formulas": [{"formula": "C", "share_of_atoms": 0.42}, {"formula": "NH4HCO3", "space_group": "Pccn", "share_of_atoms": 0.227, "formation_energy_eV_per_atom": -0.965, "structure_is_from": "the Materials Project"}, {"formula": "N2", "space_group": "P4_2/mnm", "share_of_atoms": 0.182, "formation_energy_eV_per_atom": -0.047, "structure_is_from": "the Materials Project"}, {"formula": "NH4CH2O2N", "space_group": "Ibam", "share_of_atoms": 0.125, "formation_energy_eV_per_atom": -0.731, "structure_is_from": "the Materials Project"}, {"formula": "Cu", "share_of_atoms": 0.045}], "energy_above_that_mixture_meV_per_atom": 298}, "measured": ["Measured at 295 K: a = 7.378 Å, b = 8.246 Å, c = 9.217 Å, α = 84.82°, β = 74.28° and γ = 88.30° (Gurskiy and Tafeenko, CrystEngComm, 2012; COD 7207532). The relaxed volume is 6.3% smaller. In the measured cell, the relaxed fractional coordinates put every atom but H within 0.09 Å of its measured place, and every H within 0.29 Å. A measured place of H is often rough, above all where it was found with X-rays, which hardly see H and put it too near the atom that it is bonded to. One C atom's nearest N in the measured crystal lies at 1.13 Å, and in the relaxed one those two lie 1.15 Å apart. Either the calculation or the measurement may be at fault, since published coordinates are often much less sure than the cell.", "Measured: volume 12.22 Å³/atom (295 K, diffraction)."], "notes_on_the_results": {"notes": ["DFT reaches this structure both by itself and after a learned potential has taken the relaxation's first steps. No distortion of lower symmetry was looked for, except any that an order of spins or orbitals brings, so the crystal may be unstable against one.", "Its volume ends 6% smaller than in the measured structure from which it began. The calculation leaves out thermal and zero-point expansion.", "The strongest bonds, judged by their lengths, form chains, and the shortest contact between those is O–H at 1.84 Å. Between atoms other than H it is O–N at 2.84 Å.", "No moments survive from a start with parallel spins.", "The band gap is indirect, from the zone-boundary point k = (0, 0, 0.5) to the zone-boundary point k = (0, 0.5, 0.5). The least direct gap lies at the zone-boundary point k = (0, 0.5, 0.5). Here k is in the reciprocal axes of the conventional cell."]}, "run_times": {"relaxation_and_ground_state": ["The learned potential PET-MAD, first guess at the structure, which DFT may not use (44 atoms): 19 s on 4 vCPUs (Intel Xeon).", "r²SCAN+rVV10 single point, 2 runs (44 atoms, 18 k-points, spin-polarised): 13 to 14 s each on 16 vCPUs (AMD EPYC).", "r²SCAN+rVV10 relaxation, 5 runs (44 atoms): from 12 s (24 k-points, 2 steps) to 30 s (18 k-points, 13 steps) on 16 vCPUs (AMD EPYC), summing to 1.8 min.", "r²SCAN+rVV10 single point with band energies, 2 runs (44 atoms, 24 k-points): 14 s (bands at 30 k-points) and 26 s (bands at 106 k-points) on 16 vCPUs (AMD EPYC).", "Together these used 47 vCPU-minutes."]}}